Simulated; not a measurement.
{"formula": "VMnGa2", "space_group": "P4/mmm", "property": "relaxed structure and formation energy", "method": {"name": "r²SCAN", "program": "dft", "known_error": "On magnetic metals in our tests, it missed measured formation enthalpies by 0.08 eV per atom and volumes by 2% on average. Its competing phases and elements may have used any of our builds. Put on one zero, their energies agreed within 0.13 meV per atom in nine of ten, but about one magnetic run in fifty ended in another state."}, "notes": ["A learned potential took the relaxation's first steps, and DFT finished it. No distortion of lower symmetry was looked for, except any that an order of spins or orbitals brings, so the crystal may be unstable against one.", "The hull is built from a list of measured and predicted phases of these elements, in the same method. Most of those were relaxed by a learned potential and then loosely by DFT, which in a few left the potential's cell as it was.", "In our tests the cohesive energies of 22 transition metals missed by 0.4 eV per atom on average, and a compound carries its elements' errors in proportion.", "The states at the Fermi level are averaged over about 0.1 eV.", "The formation energy is relative to bcc V, antiferromagnetic δ-Mn (lower in r²SCAN than its usual form) and α-Ga.", "Our list of phases has no other structure of this formula, so none was compared.", "r²SCAN can give a metal moments that are too large, or that the real one lacks, and can choose the wrong order."], "structure": {"cell": {"a": 3.817, "c": 3.885}, "sites": [["V", "1a", 0, 0, 0], ["Mn", "1c", 0.5, 0.5, 0], ["Ga", "2e", 0, 0.5, 0.5]], "relaxed_in": "r²SCAN", "before_relaxation": {"source": "a calculated one from the Alexandria database", "space_group": "P4/mmm", "cell": {"a": 3.811, "c": 3.837}, "sites": [["V", "1a", 0, 0, 0], ["Mn", "1c", 0.5, 0.5, 0], ["Ga", "2e", 0, 0.5, 0.5]]}}, "values": {"formation_energy_eV_per_atom": -0.248, "energy_above_hull_meV_per_atom": 55, "cohesive_energy_eV_per_atom": 3.64, "band_gap_eV": 0.0, "states_at_fermi_level_per_eV_per_atom": 0.5, "unenhanced_sommerfeld_coefficient_mJ_per_K2_per_mol_of_atoms": 1.18, "density_g_per_cm3": 7.2, "volume_Å3_per_atom": 14.15, "magnetic_order": "ferrimagnetic", "kind_of_order_is_decided_in_this_method": true, "net_moment_μB_per_formula_unit": 2.47, "dimensions_of_bonding": 3, "is_polar": false, "nearest_neighbours_Å": {"Ga–Ga": 2.7, "V–Mn": 2.7}, "neighbours": {"V": "4 Mn at 2.70 Å and 8 Ga at 2.72 Å [cuboctahedron]", "Mn": "4 V at 2.70 Å and 8 Ga at 2.72 Å [cuboctahedron]", "Ga": "4 Ga at 2.70 Å, 4 V at 2.72 Å and 4 Mn at 2.72 Å [cuboctahedron]"}, "shortest_distances_of_other_pairs_Å": {"V–V": 3.82, "Mn–Mn": 3.82}, "lowest_mixture_of_other_formulas": [{"formula": "V2Ga5", "space_group": "P4/mbm", "share_of_atoms": 0.5, "formation_energy_eV_per_atom": -0.305, "structure_is_from": "the Materials Project"}, {"formula": "Mn2VGa", "space_group": "Fm-3m", "share_of_atoms": 0.429, "formation_energy_eV_per_atom": -0.311, "structure_is_from": "the Materials Project"}, {"formula": "MnGa", "space_group": "P4/mmm", "share_of_atoms": 0.071, "formation_energy_eV_per_atom": -0.236, "structure_is_from": "the Materials Project"}], "energy_above_that_mixture_meV_per_atom": 55}, "run_times": {"relaxation_and_ground_state": ["The learned potential PET-OMat, first guess at the structure, which DFT may not use (4 atoms): 11 s on 4 vCPUs (AMD EPYC).", "r²SCAN single point, 11 runs (spin-polarised): from 6 s (4 atoms, 150 k-points) to 27 s (8 atoms, 320 k-points, light settings) on 4 vCPUs (Intel Xeon), summing to 2.8 min.", "r²SCAN single point (16 atoms, 160 k-points, spin-polarised, light settings): 16 s on 16 vCPUs (Intel Xeon).", "r²SCAN relaxation (4 atoms, 640 k-points, spin-polarised, 7 steps): 26 s on 4 vCPUs (Intel Xeon).", "r²SCAN relaxation, 3 runs (spin-polarised): from 12 s (8 atoms, 7×7×7 k-mesh, 5 steps) to 21 s (4 atoms, 3,456 k-points, 5 steps) on 16 vCPUs (Intel Xeon), summing to 50 s.", "r²SCAN single point (4 atoms, 588 k-points, spin-polarised, light settings): 95 s on 4 vCPUs (Intel Xeon).", "r²SCAN single point with band energies (4 atoms, 3,456 k-points, bands at 322 k-points, spin-polarised): 15 s on 16 vCPUs (Intel Xeon).", "Together these used 42 vCPU-minutes."]}}